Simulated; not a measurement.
{"formula": "ScZnGaSn", "space_group": "Pmmm", "property": "Mössbauer parameters", "of": {"nucleus": "119Sn"}, "method": {"name": "r²SCAN", "program": "dft", "known_error": "In our tests its isomer shifts missed 27 measured ones by 0.12 mm/s on average, and its splittings were typically a quarter off, and too large for tin(II)."}, "notes": ["The parameters are for atoms at rest. Velocities are for the γ ray of 23.87 keV. The splitting has the sign of eQVzz, for the excited level's tabulated quadrupole moment Q of −132 mb (Stone, IAEA, INDC(NDS)-0833, 2021).", "The isomer shift is against CaSnO₃ or SnO₂, from the density at the nucleus by a straight line that is fitted to the measured shifts of 27 sites. How well it ranks similar crystals hasn't been tested.", "Spin–orbit coupling is left out, which can move the gradients at and beside Sn. In our tests it moved some heavy elements' by next to nothing, and Bi's in Bi₂Se₃ by over half.", "The remaining notes are on the crystal's structure and ground state.", "r²SCAN puts grey tin, the reference for Sn, about 0.1 eV per atom too far below white tin, the metal (against the real difference in Mehl et al., arXiv:2010.07168). So a metal's formation energy can be about 0.1 eV too high for each Sn atom, as our fit to measured intermetallics also finds, with a wide scatter. That changes its energy above the hull only where elemental Sn is a competing phase."], "structure": {"cell": {"a": 4.138, "b": 4.179, "c": 4.331}, "sites": [["Sc", "1a", 0, 0, 0], ["Zn", "1g", 0, 0.5, 0.5], ["Ga", "1f", 0.5, 0.5, 0], ["Sn", "1d", 0.5, 0, 0.5]], "relaxed_in": "r²SCAN", "starting_structure": "a calculated one from the Alexandria database"}, "values": {"sites": {"Sn": {"isomer_shift_mm_per_s": 1.97, "quadrupole_splitting_mm_per_s": -1.34, "Vzz_1e21_V_per_m2": 16.0, "asymmetry": 0.24, "Vzz_axis": "along b"}}}, "ground_state": {"method": "r²SCAN", "program": "dft", "energy_above_hull_meV_per_atom": 76, "magnetic_order": "none"}, "notes_on_the_results": {"notes": ["By Löwdin's projections, Sn's valence shell holds 1.40 s and 3.05 p electrons, of which the p orbital along the axis of Vzz holds 0.90 electrons, and the two across it 1.08 each on average. These counts move charge from anions to cations, so they compare only between sites with like neighbours, and to about 0.03 electron. In our tests an imbalance of under 0.2 electron followed the gradient poorly. In a few test crystals an s electron was worth about +3.6 mm/s of shift, and a p electron −0.4."]}, "run_times": {"this_property": ["r²SCAN single point with electric field gradients, 2 runs (4 atoms): 13 s (5,096 k-points) and 23 s (12,996 k-points) on 16 vCPUs (AMD EPYC).", "r²SCAN single point (4 atoms, 2,904 k-points): 31 s on 4 vCPUs (AMD EPYC).", "Together these used 12 vCPU-minutes."]}}